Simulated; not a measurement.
{"step": "Al(acac)(CH3)* → Al(CH3)* + acac*", "abbreviations": {"acac": "acetylacetonate, C5H7O2"}, "face": "θ-CuAl₂(001)", "about": "Part of a network of reactions for the thermal atomic layer deposition of CuAl2 on itself. The slab was cut from the crystal at rev-vdW-DF2's lattice (a = 6.044, c = 4.870 Å), and is 7.1 Å thick, with its lowest 55% of atoms held and Al outermost. In rev-vdW-DF2 it had the lowest surface energy of 29 endings of 9 low-index faces that aren't polar, each in its smallest cell, at chemical potentials midway between those of the film's equilibria with its two neighbouring solids. In rev-vdW-DF2's tests of this slab with Cl, CO and an adatom, a finer k-mesh than the energies' moved an energy of adsorption by up to 0.07 eV (5.8%), a wider cell (where the site was the same) by 0.02 eV (1.8%), and more held layers by 0.10 eV (8.0%), where the percentages are of those energies' mean size. The film is taken to be this form of the crystal, though it may grow in another, or be amorphous.", "method": "Plane-wave PAW DFT in our DFT code. rev-vdW-DF2 made the structures and vibrations, from starts that learned potentials proposed, and r²SCAN+rVV10, optB88-vdW and RPBE are single points on those structures. optB88-vdW is close kin to rev-vdW-DF2, so their agreement shows little, and RPBE has no dispersion, so it binds large fragments too weakly. A star marks what is adsorbed. Each fragment is alone in its cell on a clean face, where a film that grows is crowded and rough. Energies are electronic, with no zero-point energy unless they say so. The slab is Al64Cu24, with its lowest 48 atoms held, in a cell of 1.46 nm² by 25 Å, with a dipole correction. Its k-mesh is 3×3 for structures and 3×3 for energies, which are extrapolated from a Gaussian smearing of 0.2 eV. Each energy had a search for lower electronic states. rev-vdW-DF2's also tested for a magnet, and the other methods have spin only where it found one. Wavenumbers are with the slab held still, so by the reduced mass the stretch of a bond to one of its atoms is too low, by up to about half where that atom is much the lighter. Reactants and products are each at their lowest found, and apart, from runs that aren't among those timed here. Atoms count as bonded within 1.22 times the sum of their covalent radii plus 0.1 Å, and hollows of different stacking aren't told apart.", "search": "The learned potential PET-MAD began 32 scans, and refined the lowest, which it also tried at 24 other places. Another learned potential climbed from 32 copies of the lowest tops. DFT tried 4 of the lowest paths, and a lower one may exist. Moves between sites and conformers are taken to be faster than the step. One calculator jumped between all these structures, which is the likely cause of any warning on its trajectory's energy.", "known_errors": ["Against 15 barriers of small molecules on Ru, Rh, Ir and NiAl, derived from measurements (three are those of functionals that match molecular beams, one of them RPBE), the mean absolute error was 0.41 eV (46% of the mean size) in rev-vdW-DF2, 0.50 (55%) in r²SCAN+rVV10, 0.35 (39%) in optB88-vdW and 0.16 (18%) in RPBE. On average rev-vdW-DF2 put the 7 from the gas 0.56 eV (77%) too low, the 5 splittings on the surface 0.29 eV (31%) too low and the 3 recombinations 0.28 eV (22%) too high. In rev-vdW-DF2, 29 differences between them of over 0.2 eV (0.87 on average) were 58% off, and 86% had the right sign. So rev-vdW-DF2 missed our pass mark (0.2 eV and 25%, with differences under 50% off and 85% right in sign). RPBE met it. Trends between faces are barely tested. No measured case had a halogen, a precursor or a large ligand, or was on Mo or a silicide.", "In all 26 whole reactions that were checked against tabulated enthalpies (of metal halides, carbonyls and RuO₄), all four methods put the way from the gaseous precursor to the film too far uphill, by a mean 1.6 to 1.9 eV a molecule (47% to 57% of the mean size). Their spread doesn't show this error, and how it's shared among the steps is unknown.", "A random 162 steps were searched again on PET-MAD alone, about three times as hard and from another seed. In rev-vdW-DF2 its top was over 0.1 eV lower (about 14% of a typical barrier) in 24, and that much higher in 11. Only 10 of the lower ones were converged saddles that lead to the products, and those were at most 0.5 eV lower.", "As a test of the program alone, VASP made r²SCAN+rVV10 single points on the same structures for 1099 steps of smaller fragments without spin. Its barriers differed from our DFT code's by a mean 0.004 eV (0.6% of their mean size), and by at most 0.03."], "outcome": "The top is a saddle that was converged on DFT's forces, with a negative curvature along its mode. DFT relaxations from its two sides gave the structures before and after it. Those could stop at 0.05 eV/Å, so either may be a shelf and no true minimum.", "top_above_the_reactants_eV": {"r²SCAN+rVV10": 1.28, "optB88-vdW": 1.22, "RPBE": 1.35}, "reaction_energy_eV": {"rev-vdW-DF2": 0.58, "r²SCAN+rVV10": 0.56, "optB88-vdW": 0.62, "RPBE": 0.49, "range": "0.13 eV, 23% of their mean size (0.06 eV without RPBE)", "signs": "agree"}, "rates": {"about": "By transition-state theory, at kT/h over the highest in free energy of the top and the two sides, with no tunnelling, diffusion or count of equivalent paths. Where two fragments meet, a constant is per site, and is to be multiplied by both coverages. The adsorbate's atoms vibrate harmonically on a rigid slab, with imaginary modes and those under 50 cm⁻¹ raised to that, which understates the entropy of what is loosely bound.", "°C": [200, 300, 400], "forward": {"rev-vdW-DF2_zero_point_change_to_the_top_eV": -0.04, "rev-vdW-DF2_prefactor_over_the_top_at_300_°C_per_s": "1.1e+13", "log10_rate_constant_per_s": {"rev-vdW-DF2": [0.6, 2.8, 4.4], "r²SCAN+rVV10": [-0.2, 2.2, 3.8], "optB88-vdW": [0.4, 2.7, 4.3], "RPBE": [-0.9, 1.5, 3.3], "range": [1.5, 1.3, 1.1], "range_without_RPBE": [0.8, 0.6, 0.6]}}, "backward": {"rev-vdW-DF2_zero_point_change_to_the_top_eV": 0.0, "rev-vdW-DF2_prefactor_over_the_top_at_300_°C_per_s": "8.0e+11", "log10_rate_constant_per_s": {"rev-vdW-DF2": [5.3, 6.5, 7.3], "r²SCAN+rVV10": [4.3, 5.6, 6.5], "optB88-vdW": [5.6, 6.7, 7.5], "RPBE": [2.8, 4.4, 5.5], "range": [2.8, 2.3, 2.0], "range_without_RPBE": [1.3, 1.1, 1.0]}}}, "in_rev-vdW-DF2": {"apart": {"Al(acac)(CH3)*": "Al to 3 Al; C to 1 Al; O to 1 Al (×2)", "Al(CH3)*": "Al to 4 Al and 1 Cu", "acac*": "C to 1 Al (×2); O to 2 Al; O to 1 Al"}, "along_the_path": {"before": {"eV_against_the_top_on_the_structures_mesh": -0.96, "parting_Al1–O19_Å": 1.87, "bonded": "Al to 4 Al and 1 Cu; C to 1 Al; O to 1 Al (×2)"}, "top": {"eV_against_the_top_on_the_structures_mesh": 0.0, "parting_Al1–O19_Å": 2.52, "bonded": "Al to 3 Al and 1 Cu; C to 1 Al; O to 2 Al; O to 1 Al"}, "after": {"eV_against_the_top_on_the_structures_mesh": -0.34, "parting_Al1–O19_Å": 3.81, "bonded": "Al to 3 Al and 1 Cu; C to 1 Al (×2); O to 2 Al; O to 1 Al"}}, "at_the_top": {"bonds_to_the_slab_Å": {"Al1–Al(s)": [2.52, 2.81, 2.88], "Al1–Cu(s)": [2.67], "C10–Al(s)": [2.05], "O11–Al(s)": [1.88, 1.94], "O19–Al(s)": [1.85]}, "own_bonds_Å": {"Al1–C2": 1.97, "C6–C10": 1.52, "C10–O11": 1.48, "C10–C12": 1.49, "C12–C14": 1.37, "C14–C15": 1.5, "C14–O19": 1.36}, "bader_charge_e": "not given, as its basins were doubtful", "work_function_eV": {"clean": 4.06, "with_it": 3.8}, "d_band_centre_of_the_bonded_atoms_when_clean_eV": -3.8, "largest_move_of_a_slab_atom_Å": 0.87, "wavenumbers_cm-1": "114i 78 88 95 105 118 130 140 167 174 193 203 223 235 259 301 328 419 471 506 515 599 616 633 647 711 762 785 877 924 988 1002 1009 1063 1144 1152 1162 1285 1344 1352 1391 1398 1408 1421 1424 1433 1551 2909 2910 2931 2969 2971 3001 3014 3016 3033 3063", "structure_Å": "Al1 0.00 0.00 1.69; C2 0.11 -0.85 3.46; H3 -0.82 -0.69 4.02; H4 0.94 -0.42 4.04; H5 0.27 -1.94 3.38; C6 3.66 -2.38 2.99; H7 2.84 -2.12 3.68; H8 3.44 -3.35 2.52; H9 4.58 -2.49 3.58; C10 3.85 -1.29 1.94; O11 2.60 -1.14 1.15; C12 4.14 0.03 2.56; H13 5.05 0.07 3.17; C14 3.32 1.13 2.62; C15 3.64 2.34 3.43; H16 4.57 2.23 4.00; H17 3.72 3.23 2.77; H18 2.81 2.54 4.13; O19 2.17 1.26 1.90; Cu(s) 0.42 -0.43 -0.91; Al(s) -1.72 -1.46 0.02; Al(s) -0.68 1.92 0.19; Al(s) 2.41 0.54 0.22; Al(s) 5.01 -1.87 0.36; Al(s) 1.66 -2.41 0.14"}}, "notes_on_the_results": {"doubts": ["acac* moves an atom of the slab by 0.8 Å, so it doesn't simply lie on the face as that was cut.", "The top moves an atom of the slab by 0.87 Å, so it doesn't simply lie on the face as that was cut."]}, "run_times": ["a search for a fragment's poses with the learned potential PET-MAD (107 atoms): 413 s on 16 vCPUs (AMD EPYC).", "a search for a step's saddles with the learned potential PET-MAD (107 atoms): 1,761 s on 16 vCPUs (AMD EPYC).", "rev-vdW-DF2 search for a saddle and its ends in our DFT code, with the learned potential PET-MAD choosing the steps, 2 runs (107 atoms): 656 to 1,240 s each on 16 vCPUs (AMD EPYC).", "rev-vdW-DF2 relaxation of a slab in our DFT code (88 atoms): 45 s on 16 vCPUs (AMD EPYC).", "rev-vdW-DF2 single point on a slab in our DFT code, with a search for lower electronic states, 3 runs (88 to 107 atoms): 29 to 243 s each on 16 vCPUs (AMD EPYC).", "r²SCAN+rVV10 single point on a slab in our DFT code, with a search for lower electronic states, 2 runs (88 to 107 atoms): 112 to 148 s each on 16 vCPUs (AMD EPYC).", "optB88-vdW single point on a slab in our DFT code, with a search for lower electronic states, 2 runs (88 to 107 atoms): 32 to 71 s each on 16 vCPUs (AMD EPYC).", "RPBE single point on a slab in our DFT code, with a search for lower electronic states, 2 runs (88 to 107 atoms): 34 to 37 s each on 16 vCPUs (AMD EPYC).", "searches for saddles and their ends with a learned potential, and not DFT (107 atoms): 23 s on one shared H100.", "rev-vdW-DF2 force constants of an adsorbate by finite differences in our DFT code, 4 runs (107 atoms): 541 to 785 s each on 16 vCPUs (AMD EPYC)."]}